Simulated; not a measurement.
{"formula": "CaAl2Si6O16·5H2O", "space_group": "P2_1", "property": "effective masses", "method": {"name": "r²SCAN without spin–orbit coupling or phonons, as the bare bands' conductivity masses, averaged over each edge's carriers at 300 K", "program": "The DFT code and BoltzTraP2 26.3.1", "known_error": "We have no test on bands as narrow as its holes', whose masses depend strongly on the functional, and whose real carriers often hop as small polarons, while in our tests the electrons' masses of 12 semiconductors were 8% off HSE06's."}, "notes": ["A carrier's mass is the harmonic mean over directions.", "The distance to the next band is the least at one k-point, among the states within 0.1 eV of the edge.", "A density-of-states mass gives the effective density of states at 300 K, and can lie under the conductivity mass where a band isn't parabolic.", "Coordinates of k are in the reciprocal axes of the conventional cell.", "The remaining notes are on the crystal's structure and ground state.", "The gap in r²SCAN is typically 20 to 30% too narrow, by our tests."], "values": {"electron_mass_mₑ": 0.52, "electron_masses_by_direction_mₑ": {"at 6° from the normal to the bc plane": 0.53, "across that direction": 0.52}, "electron_density_of_states_mass_mₑ": 0.52, "effective_density_of_conduction_states_at_300_K_per_cm3": 9.5e+18, "conduction_bottom_at": "Γ", "distance_to_the_next_conduction_band_eV": 0.37, "hole_mass_mₑ": 17, "hole_masses_by_direction_mₑ": {"at 16° from the normal to the bc plane": 10, "along b": 23, "at 16° from c": 27}, "hole_density_of_states_mass_mₑ": 10, "effective_density_of_valence_states_at_300_K_per_cm3": 8.1e+20, "valence_top_at": "zone-boundary point k = (0, 0, 0.5)", "distance_to_the_next_valence_band_eV": 0.0}, "structure": {"cell": {"a": 7.271, "b": 17.4, "c": 7.451, "beta": 105.41}, "sites": [["Ca", "2a", 0.1952, 0.0003, 0.1492], ["Al", "2a", 0.2587, 0.8751, 0.5638], ["Al", "2a", 0.407, 0.644, 0.7568], ["H", "2a", -0.0064, 0.6409, 0.703], ["H", "2a", 0.0143, 0.5823, 0.1941], ["H", "2a", 0.0689, 0.0075, 0.7424], ["H", "2a", 0.0373, 0.85, 0.9756], ["H", "2a", 0.1979, 0.1616, 0.2472], ["H", "2a", 0.1699, 0.8355, 0.1768], ["H", "2a", 0.2144, 0.4404, 0.8687], ["H", "2a", 0.2148, 0.5282, 0.8921], ["H", "2a", 0.4239, 0.9195, 0.9349], ["H", "2a", 0.4649, 0.0054, 0.9183], ["Si", "2a", 0.1328, 0.7135, 0.4001], ["Si", "2a", 0.1715, 0.3854, 0.4071], ["Si", "2a", 0.2833, 0.2688, 0.7383], ["Si", "2a", 0.3734, 0.3006, 0.159], ["Si", "2a", 0.3973, 0.6417, 0.1864], ["Si", "2a", 0.4805, 0.5132, 0.4812], ["O", "2a", 0.0498, 0.9018, 0.6192], ["O", "2a", 0.0874, 0.0448, 0.8425], ["O", "2a", 0.0983, 0.2144, 0.6739], ["O", "2a", 0.103, 0.1214, 0.24], ["O", "2a", 0.1307, 0.4844, 0.852], ["O", "2a", 0.1499, 0.8684, 0.0667], ["O", "2a", 0.1947, 0.3345, 0.2302], ["O", "2a", 0.1941, 0.6735, 0.6016], ["O", "2a", 0.2011, 0.6609, 0.2455], ["O", "2a", 0.2132, 0.7997, 0.403], ["O", "2a", 0.2756, 0.3377, 0.5926], ["O", "2a", 0.2805, 0.4669, 0.4137], ["O", "2a", 0.2961, 0.3112, 0.9341], ["O", "2a", 0.3391, 0.9552, 0.4619], ["O", "2a", 0.3589, 0.6217, 0.9696], ["O", "2a", 0.4092, 0.2116, 0.2125], ["O", "2a", 0.4379, 0.8513, 0.7625], ["O", "2a", 0.468, 0.216, 0.7534], ["O", "2a", 0.443, 0.9675, 0.0056], ["O", "2a", 0.4938, 0.566, 0.3032], ["O", "2a", 0.495, 0.5637, 0.6651]], "relaxed_in": "r²SCAN", "starting_structure": "a measured one from the Crystallography Open Database"}, "ground_state": {"method": "r²SCAN", "program": "dft", "energy_above_hull_meV_per_atom": 6, "magnetic_order": "none"}, "run_times": {"this_property": ["r²SCAN single point with band energies, 6 runs (80 atoms, 12 k-points): from 38 s (bands at 28 k-points) to 5.7 min (bands at 320 k-points) on 16 vCPUs (AMD EPYC), summing to 19 min.", "BoltzTraP2, band interpolation and Boltzmann transport (80 atoms, 18 bands, 485 irreducible k-points): 17 s on 4 vCPUs (AMD EPYC).", "Together these used 5.0 vCPU-hours."]}}